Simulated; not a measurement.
{"formula": "Zr2Fe3Si", "space_group": "P6_3/mmc", "property": "surface energy and work function", "of": {"face": "(0 0 0 1)", "termination": "half a plane of Si, with Zr at 0.52 Å beneath it as cut"}, "method": {"name": "r²SCAN on a slab", "program": "dft", "known_error": "In our r²SCAN tests on four faces of Fe and Ni, work functions were 0.25 to 1.0 eV too low, and Fe's mean surface energy matched measurement; other magnets' are untested."}, "notes": ["The slab was started in the crystal's magnetic order, and no other was tried at the face.", "The surface stress is rough: in our test on one face of a metal, it went from 0.8 to 1.9 N/m with the mesh and the thickness.", "The moments are sizes, for each element's outermost atoms, however deep those lie. Each is within a sphere whose radius is about 0.4 of its atom's shortest bond, so a change in that bond at the face changes the value by that alone.", "The cut leaves half of one plane on each side, and a face that ends in a whole plane can have very different values.", "The cut breaks 27.9 Zr–Fe (2.92 Å), 14.0 Fe–Si (2.51 Å), 14.0 Zr–Si (2.92 Å) and 14.0 Zr–Zr (3.06 Å) bonds per nm², for the two new faces together.", "The slab is bare and stoichiometric. A learned potential (PET-OMat) chose its cut and starting positions, from which r²SCAN relaxed it. A reconstruction may have been missed, and no other thickness was tried.", "The remaining notes are on the crystal's structure and ground state.", "r²SCAN can give a metal moments that are too large, or that the real one lacks, and can choose the wrong order."], "values": {"surface_energy_J_per_m2": 2.48, "work_function_eV": 3.55, "tensile_surface_stress_averaged_over_directions_N_per_m": 3.2, "outer_atoms_move_out_from_slab_middle_A": {"Si": -0.08}, "moment_within_spheres_of_topmost_atoms_μB": {"Zr": 0.61, "Fe": {"least": 2.24, "greatest": 2.63}}, "their_moment_within_spheres_in_the_crystal_μB": {"Zr": 0.59, "Fe": 2.23}}, "structure": {"cell": {"a": 4.982, "c": 8.166}, "sites": [["Zr", "4f", "1/3", "2/3", 0.0631], ["Fe", "6h", 0.8307, 0.6614, 0.25], ["Si", "2a", 0, 0, 0]], "relaxed_in": "r²SCAN", "starting_structure": "a calculated one from the Materials Project", "slab": {"atoms": 48, "thickness_A": 16.3, "surface_cell": {"a": 4.98, "b": 8.63, "gamma": 90.0}}}, "ground_state": {"method": "r²SCAN", "program": "dft", "energy_above_hull_meV_per_atom": 0, "magnetic_order": "ferrimagnetic"}, "notes_on_the_results": {"notes": ["Another cut of this face gives 2.51 J/m², as the mean of its two sides."]}, "run_times": {"this_property": ["The learned potential PET-OMat, first guess at the structure, which DFT may not use (12 atoms): 8 s on 4 vCPUs (Intel Xeon).", "The learned potential PET-OMat, screening and relaxations of candidate slabs, 3 runs (at most 96 atoms): from 48 s (1 face) to 4.2 min (12 faces) on 16 vCPUs, summing to 5.9 min.", "r²SCAN relaxation in a fixed cell, 4 runs (spin-polarised, cell with vacuum): from 76 s (24 atoms, 64 k-points, 5 steps) to 5.0 min (48 atoms, 32 k-points, 5 steps) on 16 vCPUs (AMD EPYC), summing to 11 min.", "r²SCAN single point, 8 runs (spin-polarised): from 22 s (12 atoms, 968 k-points) to 3.2 min (48 atoms, 77 k-points, cell with vacuum) on 16 vCPUs (AMD EPYC), summing to 13 min.", "Together these used 7.9 vCPU-hours.", "These runs were for 4 cuts of its faces together."]}}